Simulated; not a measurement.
{"formula": "NaCaBr2Cl", "space_group": "Cmcm", "property": "relaxed structure and formation energy", "method": {"name": "r²SCAN+rVV10", "program": "dft"}, "notes": ["A learned potential took the relaxation's first steps, and DFT finished it. No distortion of lower symmetry was looked for, except any that an order of spins or orbitals brings, so the crystal may be unstable against one.", "The hull is built from a list of measured and predicted phases of these elements, in the same method. Most of those were relaxed by a learned potential and then loosely by DFT, which in a few left the potential's cell as it was.", "The formation energy is relative to bcc Na, fcc Ca, solid Br₂ and Cl₂ molecules.", "Our list of phases has no other structure of this formula, so none was compared.", "The gap of a halide in r²SCAN+rVV10 is typically 25 to 35% too narrow, by our tests."], "values": {"formation_energy_eV_per_atom": -2.232, "energy_above_hull_meV_per_atom": 20, "cohesive_energy_eV_per_atom": 3.76, "band_gap_eV": 4.97, "gap_is_direct": false, "least_direct_gap_eV": 5.01, "density_g_per_cm3": 3.17, "volume_Å3_per_atom": 27.1, "magnetic_order": "none", "dimensions_of_bonding": 3, "is_polar": false, "nearest_neighbours_Å": {"Ca–Cl": 2.74, "Na–Cl": 2.81, "Ca–Br": 2.87}, "neighbours": {"Na": "2 Cl at 2.81 Å (94° apart) and 6 Br (4 at 3.22 and 2 at 3.36 Å)", "Ca": "2 Cl at 2.74 Å and 4 Br at 2.87 Å [CaCl₂Br₄ octahedron, angles 86 to 94°]", "Br": "2 Ca at 2.87 Å (91° apart) and 3 Na (2 at 3.22 and 1 at 3.36 Å)", "Cl": "2 Ca at 2.74 Å and 2 Na at 2.81 Å"}, "lowest_mixture_of_other_formulas": [{"formula": "NaBr", "space_group": "Fm-3m", "share_of_atoms": 0.4, "formation_energy_eV_per_atom": -1.8, "structure_is_from": "the Materials Project"}, {"formula": "CaBr2", "space_group": "R-3m", "share_of_atoms": 0.3, "formation_energy_eV_per_atom": -2.298, "structure_is_from": "Alexandria"}, {"formula": "CaCl2", "space_group": "Pbca", "share_of_atoms": 0.3, "formation_energy_eV_per_atom": -2.808, "structure_is_by_analogy": true}], "energy_above_that_mixture_meV_per_atom": 20}, "structure": {"cell": {"a": 4.103, "b": 13.272, "c": 9.953}, "sites": [["Na", "4c", 0, 0.2688, 0.25], ["Ca", "4a", 0, 0, 0], ["Br", "8f", 0, 0.3574, 0.5662], ["Cl", "4c", 0, 0.9135, 0.25]], "relaxed_in": "r²SCAN+rVV10", "before_relaxation": {"source": "a calculated one from the Alexandria database", "space_group": "Cmcm", "cell": {"a": 4.188, "b": 13.613, "c": 10.108}, "sites": [["Na", "4c", 0, 0.2745, 0.25], ["Ca", "4a", 0, 0, 0], ["Br", "8f", 0, 0.36, 0.5638], ["Cl", "4c", 0, 0.9148, 0.25]]}}, "notes_on_the_results": {"notes": ["Through its 6 Br and 2 Cl, Na shares faces with 2 Na, edges with 4 Na and 6 Ca, and corners with 4 Ca. Through its 4 Br and 2 Cl, Ca shares edges with 6 Na and 2 Ca, and corners with 4 Na and 2 Ca (Ca–Cl–Ca 130°).", "The CaBr₂ in the mixture lies 7 meV per atom below a measured form, which is in space group Pnnm (COD 4031227).", "The CaCl₂ in the mixture lies 10 meV per atom below a measured form, which is in space group Pnnm (COD 1011280).", "No moments survive from a start with parallel spins.", "The band gap is indirect, from Γ to the zone-boundary point k = (0, 1, 0). The least direct gap lies at Γ. Here k is in the reciprocal axes of the conventional cell."], "on_the_method": {"known_error": "On compounds with a large volume per atom in our tests, it missed measured formation enthalpies by 0.06 eV per atom and volumes by 1.7% on average. Its competing phases and elements may have used any of our builds. Put on one zero, their energies agreed within 0.13 meV per atom in nine of ten, but about one magnetic run in fifty ended in another state."}}, "run_times": {"relaxation_and_ground_state": ["The learned potential PET-MAD, first guess at the structure, which DFT may not use (10 atoms): 12 s on 4 vCPUs (AMD EPYC).", "r²SCAN+rVV10 single point, 2 runs (10 atoms): 16 s (48 k-points, spin-polarised) and 21 s (144 k-points) on 4 vCPUs (Intel Xeon).", "r²SCAN+rVV10 relaxation (10 atoms, 48 k-points, 6 steps): 23 s on 4 vCPUs (Intel Xeon).", "r²SCAN+rVV10 single point with band energies (10 atoms, 48 k-points, bands at 62 k-points): 21 s on 16 vCPUs (Intel Xeon).", "r²SCAN+rVV10 single point with band energies (10 atoms, 48 k-points, bands at 8 k-points): 11 s on 4 vCPUs (Intel Xeon).", "Together these used 11 vCPU-minutes."]}}